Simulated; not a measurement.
{"formula": "Ti3Fe5As4", "space_group": "Pm", "property": "band gap", "method": {"name": "HSE06, without phonons or spin–orbit coupling", "program": "dft", "known_error": "In our tests HSE06 closed several narrow gaps, of up to 0.3 eV, and an optical one of 0.75 eV. A zero can also be false where the real crystal has a lower symmetry."}, "notes": ["The run keeps the crystal's symmetry, so it could miss a gap that needs orbitals or charges to order.", "The remaining notes are on the crystal's structure and ground state.", "r²SCAN puts the magnetic metals Cr, Fe and Co too low in energy beside many of their compounds, so one that has been made can seem unstable, most of all where that element is among its competing phases.", "In square sheets of Fe in tetrahedra, r²SCAN gives moments that are too large, and often a gap. Real crystals with such sheets are mostly metals, with smaller moments or, as in FeSe and LiFeAs, no magnetic order.", "r²SCAN can give a metal moments that are too large, or that the real one lacks, and can choose the wrong order."], "caution": "The crystal's structure or ground state is in some doubt; see the notes after the results.", "values": {"band_gap_eV": 0.0}, "structure": {"cell": {"a": 6.298, "b": 3.553, "c": 7.536, "beta": 89.87}, "sites": [["Ti", "1a", 0, 0, 0], ["Ti", "1a", 0.4975, 0, 0.1637], ["Ti", "1b", 0.0931, 0.5, 0.6639], ["Fe", "1a", 0.412, 0, 0.7745], ["Fe", "1a", 0.9105, 0, 0.3932], ["Fe", "1b", 0.1722, 0.5, 0.2802], ["Fe", "1b", 0.6167, 0.5, 0.4885], ["Fe", "1b", 0.6738, 0.5, 0.8847], ["As", "1a", 0.3091, 0, 0.4679], ["As", "1a", 0.7943, 0, 0.6972], ["As", "1b", 0.2958, 0.5, 0.9746], ["As", "1b", 0.7963, 0.5, 0.1899]], "relaxed_in": "r²SCAN", "starting_structure": "a guess, made by putting other elements into another crystal's structure, and relaxing or resizing it with learned potentials"}, "ground_state": {"method": "r²SCAN", "program": "dft", "energy_above_hull_meV_per_atom": 58, "band_gap_eV": 0.0, "magnetic_order": "antiferromagnetic", "kind_of_order_is_decided_in_this_method": false}, "notes_on_the_results": {"notes": ["The remaining notes are on the crystal's structure and ground state.", "The magnetic order is undecided, since the lowest states are too close to rank with confidence.", "Against the structure on which the magnetic orders were first compared, the lowest one's relaxation shifts atoms by up to 0.10 Å."]}, "run_times": {"this_property": ["HSE06 single point with band energies (24 atoms, 70 k-points, bands at 13 k-points, spin-polarised): 4.2 min on 32 vCPUs (Intel Xeon).", "HSE06 single point (24 atoms, 70 k-points, spin-polarised): 2.4 min on 32 vCPUs (AMD EPYC).", "Together these used 3.5 vCPU-hours."]}}